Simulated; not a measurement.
{"formula": "Tl3NpBr7", "space_group": "Cm", "property": "refractive index and optical absorption", "method": {"name": "r²SCAN+rVV10 by independent particles, moved to HSE06's gap, without excitons, local fields, phonons or spin–orbit coupling", "program": "dft", "known_error": "We have no test on magnets, and in our tests on 54 other crystals with direct gaps over 1.2 eV, it missed the refractive index measured below the gap by 3% on average."}, "notes": ["In a magnet one shift for all transitions is crude, and those within an ion's own shell, which colour many such crystals, are missing. With Tl and Np, spin–orbit coupling could lower the edge by anything from almost nothing to about 1.2 eV, and no value from this spectrum is corrected for that. If p, d or f levels of Tl and Np form a band edge, spin–orbit coupling mixes them, which can brighten a weak or forbidden transition, though not one that parity forbids, and can shrink the spread between polarisations. r²SCAN+rVV10 misplaces the f levels of Np, so the transitions from or to them are unreliable.", "Spin–orbit coupling, which is left out, splits a partly filled f shell, and may change the gap and this spectrum markedly.", "The onsets share the error of HSE06's gap. We have no test on such magnets, and in our tests on four magnetic dioxides of actinides HSE06 missed the measured gap by 0.3 eV on average.", "Coordinates of k are in the reciprocal axes of the conventional cell.", "The remaining notes are on the crystal's structure and ground state.", "A partly filled 5f shell has several states in r²SCAN, and a calculation can end in one that is up to 0.1 eV per atom above the lowest, with another gap and another ranking of the magnetic orders.", "The ground state's moments on neptunium are the spins alone, without the orbital moments that spin–orbit coupling brings. The real moments on neptunium, and their order, may be quite different, or they may vanish.", "r²SCAN puts the filled 5f levels of neptunium too high and the empty ones too low, so the real gap may be much wider than r²SCAN's, as it was by 1.5 to 2 eV in our tests of three dioxides.", "r²SCAN+rVV10 can choose the wrong magnetic order, or give one to a crystal that really has none."], "caution": "The crystal's structure or ground state is in some doubt; see the notes after the results.", "structure": {"cell": {"a": 9.269, "b": 11.253, "c": 7.548, "beta": 109.83}, "sites": [["Tl", "2a", 0, 0, 0], ["Tl", "4b", 0.0846, 0.2448, 0.4504], ["Np", "2a", 0.5029, 0, 0.9169], ["Br", "2a", 0.1726, 0, 0.6916], ["Br", "2a", 0.3807, 0, 0.2052], ["Br", "2a", 0.6721, 0, 0.6698], ["Br", "4b", 0.2379, 0.3455, 0.1477], ["Br", "4b", 0.4265, 0.2355, 0.7642]], "relaxed_in": "r²SCAN+rVV10", "starting_structure": "a calculated one from the Alexandria database"}, "values": {"refractive_index_at_long_wavelengths": 2.16, "electronic_permittivity": 4.66, "refractive_index_at_589_nm": 2.52, "refractive_index_at_589_nm_by_polarisation": {"at 30° from c": 2.34, "along b": 2.47, "at 50° from a": 2.72}, "birefringence_at_long_wavelengths": 0.072, "birefringence_at_589_nm": 0.381, "abbe_number": null, "onset_of_direct_absorption_at_1_per_μm_eV": 2.04, "onset_above_band_gap_eV": 0.09, "onset_of_direct_absorption_at_10_per_μm_eV": 3.17, "direct_absorption_at_589_nm_per_μm": 2.6, "efficiency_of_an_ideal_solar_cell_0.5_μm_thick_by_direct_absorption_percent": 20.8}, "ground_state": {"method": "r²SCAN+rVV10", "program": "dft", "energy_above_hull_meV_per_atom": 58, "magnetic_order": "ferromagnetic", "kind_of_order_is_decided_in_this_method": false}, "notes_on_the_results": {"notes": ["Every transition is moved up by 0.95 eV, which makes the least direct gap 2.01 eV, as in HSE06. The band gap in HSE06 is 1.95 eV, and without phonons nothing is absorbed between the two.", "The transition across r²SCAN+rVV10's least direct gap, at a point near k = (0.36, 0.66, 0.01), is weak: its Kane energy 2|p|²/m is 0.03 eV, as a mean over polarisations. The first transition at that point whose mean Kane energy is 1 eV or more lies 2.95 eV higher.", "Some polarisation reaches 1 per μm at 2.02 eV, and at 2.13 eV all of them do, a spread of 0.11 eV. The first polarisation lies along b and the last at 34° from c, 90° apart.", "Up to 9 eV, the mean ε₂, smoothed by 0.1 eV, has peaks of 1.4 at 2.3 eV, 1.3 at 3.3 eV and 7.0 at 6.6 eV.", "Light of 589 nm lies above the direct gap, so the index there is the real part of a complex one, which we haven't tested and which can change fast with the wavelength. The mean index doesn't rise from 656 nm to 486, where it is 2.34 and 2.22, so it has no Abbe number.", "Sunlight (AM1.5G) offers 15.7 mA/cm² above the band gap of 1.95 eV, of which a film 500 nm thick on a mirror, with no reflection at its front, absorbs 13.7 by direct transitions. With only the radiative loss of a perfect absorber with that gap, a film's efficiency would be 20.8%.", "The remaining notes are on the crystal's structure and ground state.", "The crystal's relaxation moved far from the starting structure.", "The magnetic order is undecided, since the lowest states are too close to rank with confidence.", "The magnetic order is in doubt, since the runs that ranked the orders may have filled the orbitals differently."]}, "run_times": {"this_property": ["HSE06 single point with band energies, 2 runs (11 atoms, 3×3×3 k-mesh, bands at 10 k-points, spin-polarised): 4.1 to 11 min each on 16 vCPUs.", "PBEsol+U single point, 2 runs (11 atoms, 8 k-points, spin-polarised): 16 to 42 s each on 4 vCPUs (Intel Xeon).", "PBEsol+U search for the lowest filling of the orbitals (11 atoms, 8 k-points, spin-polarised, light settings): 65 s on 4 vCPUs (Intel Xeon).", "r²SCAN+rVV10 single point with independent-particle optics, 2 runs (11 atoms, 5×5×5 k-mesh, spin-polarised): 82 s (1 k-point for the optics, 31 empty bands) and 13 min (76 empty bands, k·p interpolation between the k-points) on 16 vCPUs.", "Together these used 8.1 vCPU-hours."]}}